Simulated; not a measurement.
{"formula": "CaCeN2", "space_group": "I4_1/amd", "property": "band gap", "method": {"name": "HSE06, without phonons or spin–orbit coupling, but for the values that name the coupling", "program": "dft", "known_error": "In our three tests on gaps that end in an empty f level, HSE06 without spin–orbit coupling lay 0 to 1.1 eV above the measured optical gap."}, "notes": ["HSE06's band edges were sought on its k-mesh, at points where the ground state's bands lie at or near their edges, and where its own levels pointed to a narrower gap. So a place that symmetry doesn't fix is usually taken from those bands, and is only rough.", "Coordinates of k are in the reciprocal axes of the conventional cell."], "structure": {"origin_choice": 2, "cell": {"a": 4.967, "c": 10.132}, "sites": [["Ca", "4a", 0, 0.75, 0.125], ["Ce", "4b", 0, 0.25, 0.375], ["N", "8e", 0, 0.25, 0.1453]], "relaxed_in": "r²SCAN", "starting_structure": "a calculated one from the Alexandria database"}, "values": {"band_gap_eV": 2.08, "gap_type": "indirect", "valence_top_at": "near k = (0.07, 0.06, 0.79)", "conduction_bottom_at": "Γ", "least_direct_gap_eV": 2.24, "least_direct_gap_at": "Γ", "band_gap_with_spin_orbit_eV": 1.99}, "ground_state": {"method": "r²SCAN", "program": "dft", "energy_above_hull_meV_per_atom": 0, "band_gap_eV": 1.53, "magnetic_order": "none"}, "notes_on_the_results": {"notes": ["The gap with spin–orbit coupling is HSE06's, less the 0.09 eV that the coupling takes from the gap in r²SCAN on this structure."]}, "run_times": {"this_property": ["HSE06 single point with band energies (8 atoms, 75 k-points, bands at 8 k-points): 86 s on 16 vCPUs (Intel Xeon).", "r²SCAN+SOC single point with band energies (8 atoms, 75 k-points, with a search for the band edges over many further k-points): 8 s on 16 vCPUs (Intel Xeon).", "Together these used 25 vCPU-minutes.", "Of these, the runs added for a study of the band edges with spin–orbit coupling (methods run: r²SCAN+SOC) used 2.1 vCPU-minutes.", "A calculation may also rest on runs that weren't added for it."]}}